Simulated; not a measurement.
{"formula": "Ba2C", "space_group": "P4/mmm", "property": "electric field gradients and quadrupole couplings", "method": {"name": "r²SCAN", "program": "dft", "known_error": "These runs use the DFT code's usual PAW data, as the ground state did."}, "notes": ["The gradients are for atoms at rest. Vzz is the tensor's principal value of largest size. A coupling is the size of eQVzz/h, for the isotope's tabulated quadrupole moment Q (Stone, IAEA, INDC(NDS)-0833, 2021). A site's number counts its element's sites in the structure's order.", "The gradients are those of the magnetic state, whose order, uneven filling of the orbitals or slight distortion can give a site a gradient or an asymmetry that the structure's symmetry forbids. Where it makes a site's atoms differ, the largest is given. An NQR line leaves out the hyperfine field of that order, which would split it."], "caution": "Some of these results are doubtful; see the notes after them.", "structure": {"cell": {"a": 4.315, "c": 14.132}, "sites": [["Ba", "1a", 0, 0, 0], ["Ba", "1b", 0, 0, 0.5], ["Ba", "2h", 0.5, 0.5, 0.2447], ["C", "2h", 0.5, 0.5, 0.045]], "relaxed_in": "r²SCAN", "starting_structure": "a calculated one from the Open Quantum Materials Database"}, "values": {"sites": {"Ba1": {"Vzz_1e21_V_per_m2": 15.0, "asymmetry": 0.0, "Vzz_axis": "along c", "isotope": "137Ba", "quadrupole_coupling_size_MHz": 85.9, "highest_NQR_line_MHz": 42.9}, "Ba2": {"Vzz_1e21_V_per_m2": -5.47, "asymmetry": 0.0, "Vzz_axis": "along c", "isotope": "137Ba", "quadrupole_coupling_size_MHz": 31.2, "highest_NQR_line_MHz": 15.6}, "Ba3": {"Vzz_1e21_V_per_m2": -17.2, "asymmetry": 0.0, "Vzz_axis": "along c (towards a neighbouring C)", "isotope": "137Ba", "quadrupole_coupling_size_MHz": 98.0, "highest_NQR_line_MHz": 49.0}, "C": {"Vzz_1e21_V_per_m2": -6.54, "asymmetry": 0.0}}}, "ground_state": {"method": "r²SCAN", "program": "dft", "energy_above_hull_meV_per_atom": null, "magnetic_order": "ferromagnetic", "kind_of_order_is_decided_in_this_method": false}, "notes_on_the_results": {"notes": ["At C, a coarser mesh of k-points may change the gradient by up to a quarter, or by 0.04 × 10²¹ V/m² where it is small.", "The remaining notes are on the crystal's structure and ground state.", "DFT often gives a metal weak moments that the real one lacks, so this one's may not be real.", "We don't give the energy above the hull, which is in doubt."]}, "run_times": {"this_property": ["r²SCAN single point with electric field gradients (6 atoms, 1,536 k-points, spin-polarised): 92 s on 4 vCPUs (Intel Xeon).", "r²SCAN single point with electric field gradients on a coarser k-mesh as a check (6 atoms, 726 k-points, spin-polarised): 1.7 min on 4 vCPUs (Intel Xeon).", "Together these used 13 vCPU-minutes."]}}